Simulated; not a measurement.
{"formula": "Sb2Te3", "space_group": "R-3m", "property": "a calculation that gave no result", "of": "the electronic and static permittivities, Born charges and optical vibrations at Γ", "method": {"name": "the dielectric response, starting from the crystal as relaxed in HSE06", "program": "our DFT code", "in_general": "Perturbation theory gives the electronic permittivity and Born charges, without dispersion corrections. Where it can't take the ground state's functional, the crystal is relaxed in another. Harmonic vibrations give the ions' part. Against measurements, r²SCAN's electronic permittivity was typically 5% off (HSE06's 2%), at worst 31% high or 66% low, and the top frequency 3%. Across 120 crystals, r²SCAN's static permittivity was typically 4% off below 20, and 21% above. Our DFT code gives the electrons' response and force constants. A repeat uses VASP. Our own scripts take slopes where VASP gives only forces or Berry phases, impose symmetry and sum rules, find the modes, and apply Gonze and Lee's formulas."}, "notes": ["Its times may leave out other runs that it had begun."], "structure": {"cell": {"a": 4.27, "c": 32.392}, "sites": [["Sb", "6c", 0, 0, 0.3944], ["Te", "3a", 0, 0, 0], ["Te", "6c", 0, 0, 0.2204]], "relaxed_in": "HSE06", "starting_structure": "a measured one from the Crystallography Open Database"}, "notes_on_the_results": {"notes": ["It was stopped before it finished."]}, "run_times": {"this_calculation": ["Our DFT code, HSE06 DFPT Γ-point phonons with their ground state (5 atoms, 121 k-points): 34 min on 16 vCPUs (Intel Xeon).", "Our DFT code, r²SCAN DFPT Γ-point phonons with their ground state, 2 runs (5 atoms): 65 s (121 k-points) and 2.9 min (338 k-points) on 16 vCPUs (AMD EPYC).", "Our DFT code, HSE06 single point (5 atoms, 50 k-points): 19 s on 16 vCPUs (Intel Xeon).", "Our DFT code, HSE06 DFPT permittivity and Born charges with their ground state (5 atoms, 50 k-points): 3.7 min on 16 vCPUs (AMD EPYC).", "Our DFT code, HSE06 DFPT permittivity and Born charges with their ground state, unfinished (5 atoms, 256 k-points): 5.0 h on 16 vCPUs (AMD EPYC).", "Together these used 91 vCPU-hours."]}}